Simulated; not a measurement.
{"formula": "AlCl3·6H2O", "space_group": "R-3c", "property": "band gap", "method": {"name": "HSE06, without phonons or spin–orbit coupling, but for the values that name the coupling", "program": "dft", "known_error": "In our tests on crystals of molecules or rare-gas atoms, HSE06's gap was 2 to 4.6 eV narrower than our G₀W₀'s and 3.8 narrower than one measured band gap, though 0.3 above one edge of absorption."}, "values": {"band_gap_eV": 6.66, "gap_type": "direct", "valence_top_at": "Γ", "conduction_bottom_at": "Γ", "least_direct_gap_eV": 6.66, "band_gap_with_spin_orbit_eV": 6.65}, "structure": {"cell": {"a": 11.926, "c": 11.228}, "sites": [["Al", "6b", 0, 0, 0], ["O", "36f", 0.034, 0.1417, 0.0974], ["H", "36f", 0.0052, 0.2027, 0.4089], ["H", "36f", 0.0733, 0.1854, 0.6483], ["Cl", "18e", 0.7273, 0, 0.25]], "relaxed_in": "r²SCAN+rVV10", "starting_structure": "a measured one from the Crystallography Open Database"}, "ground_state": {"method": "r²SCAN+rVV10", "program": "dft", "energy_above_hull_meV_per_atom": 0, "band_gap_eV": 5.71, "magnetic_order": "none"}, "notes_on_the_results": {"notes": ["The gap with spin–orbit coupling is HSE06's, less the 0.01 eV that the coupling takes from the gap in r²SCAN on this structure."]}, "run_times": {"this_property": ["HSE06 single point with band energies (44 atoms, 3×3×3 k-mesh, bands at 3 k-points): 28 s on 16 vCPUs (AMD EPYC).", "r²SCAN single point (44 atoms, 3×3×3 k-mesh): 10 s on 4 vCPUs (AMD EPYC).", "r²SCAN single point (44 atoms, 100 k-points): 8 s on 16 vCPUs (AMD EPYC).", "r²SCAN single point with band energies (44 atoms, 3×3×3 k-mesh, bands at 23 k-points): 13 s on 16 vCPUs (AMD EPYC).", "r²SCAN single point with band energies (44 atoms, 3×3×3 k-mesh, bands at 3 k-points): 11 s on 4 vCPUs (AMD EPYC).", "r²SCAN+SOC single point with band energies (44 atoms, 3×3×3 k-mesh, with a search for the band edges over many further k-points): 18 s on 16 vCPUs (AMD EPYC).", "Together these used 19 vCPU-minutes.", "Of these, the runs added for a study of the band edges with spin–orbit coupling (methods run: r²SCAN, r²SCAN+SOC) used 12 vCPU-minutes.", "A calculation may also rest on runs that weren't added for it."]}}